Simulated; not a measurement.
{"material": "amorphous SiO₂/largely crystalline HfO₂ with an oxide layer of 75% Ti and 25% Ga", "family": "dipole layers between amorphous silica and largely crystalline hafnia", "design": {"dopant": "Ga", "codopant": "Ti", "share": 75}, "added_cations_1e14_per_cm2": {"Ga": 1.81, "Ti": 5.44}, "method": "Learned potentials made this structure. NEP89 quenched the two films, and PET-MAD relaxed them, and then, with every mass set to 25 u, melted the middle of the stack at 5000 K, held it at 3200 K for 4.5 ps, cooled it to 1400 K in 9 ps and then to 100 K, and relaxed it. r²SCAN at 500 eV (PAW, Γ point, dipole correction) then relaxed it for up to 12 steps, towards 0.12 eV/Å. Atoms tagged 0 stayed where the potentials put them, and those tagged 2 moved as one body. The undoped stacks' and crystalline oxides' values were calculated beforehand in the DFT code, with the same PAW files. A threshold shift is the vacuum step of a blank, which is the same stack with a layer of HfO₂, less this stack's.", "check_against_measurements": "This method missed its check: for six elements, differences between mean shifts were 0.32 V off, where 0.25 was allowed and predicting no change gives 0.44. That supports a large change's direction, and not its size. The other quantities are unchecked. No measured shift was compared for Ga. Measured with Ti alone, in other stacks: about +0.25 V for 1 nm of its oxide (Maeng et al., Applied Physics Letters 96, 082905, 2010).", "limits": "There is no silicon channel, gate metal or fixed charge, and the layer was put at the interface by hand. The potentials have no explicit long-range electrostatics. PET-MAD's energies favour large dipoles more than r²SCAN's do, so it probably exaggerates differences between layers. The slab's free faces can set its gap. The melt's height is fixed by an assumed volume for each oxide, which the added thickness mostly repeats.", "note": "This is one small glass. Its step scatters from glass to glass by 0.6 to 1.2 V, depending on the layer, so only the mean of many is a prediction. A state's shares are as the DFT code divides it among the atoms, and another division would give other shares.", "zero_of_the_shifts": "The blank only adds HfO₂ to HfO₂, which should shift nothing, yet its vacuum step lies 0.26 ± 0.05 V from that of the stack with no layer, for an unknown cause. So the zero of these shifts is unsure by about that much, and those from the blank were mostly more negative than the measured ones.", "threshold_shift_of_all_cells_V": {"mean": 0.003, "standard_error": 0.065, "cells": 126, "mean_from_the_stack_with_no_layer": 0.259}, "r2SCAN": {"vacuum_step_hafnia_less_silica_eV": -1.455, "slab_gap_eV": 3.58, "highest_filled_state_shares": {"O": 0.96, "Si": 0.0, "Hf": 0.03, "Ga": 0.0, "Ti": 0.0}, "lowest_empty_state_shares": {"O": 0.2, "Si": 0.01, "Hf": 0.01, "Ga": 0.0, "Ti": 0.78}, "threshold_shift_V": -0.19, "largest_force_left_eV_per_angstrom": 0.098, "dopants": {"Ga": {"effective_coordination_number": 4.47, "oxygen_bond_angstrom": 1.907, "share_of_its_oxygens_on_Si": 0.0, "share_of_its_oxygens_on_Hf": 0.67}, "Ti": {"effective_coordination_number": 4.01, "oxygen_bond_angstrom": 1.848, "share_of_its_oxygens_on_Si": 0.41, "share_of_its_oxygens_on_Hf": 0.41}}, "Si_O_Si_bridges": 43, "oxygens_on_one_Si": 10, "O_O_bonds": 0}, "structure_from_the_learned_potentials": {"cell_angstrom": [10.5, 10.5, 29.0], "elements": "O O O O O O Si Si Si O O O Si O Si Si Si Si O O O O O Si O O O Si O O Si O O O Si O O O Si O O Si O O O O O Si Si O Si O O O O O Si O O Si O Si O Si Si Si O O Si O O O O Hf Hf O Hf Hf O O Hf O O O Hf O O O O O O O Hf O Hf O O O O O Hf Hf O O O Hf Hf Hf O Hf O Hf O O O Hf O Hf O O O O O Hf O O O O O Hf O O Hf O Hf O O O Hf O O Hf Hf O O Ga O O O O O O Ti Ti Ti O O Ga O O O O O Ti Ti O Ti", "tags": "11001100000011010001100001110101101101101100000100001011100001010101011112222112122221212122212121222122211211112112121221211112221211111111221211111111111111111111111", "positions_angstrom": [[0.351, 4.834, 18.131], [3.433, 5.05, 10.606], [2.245, 6.961, 6.054], [9.739, 0.756, 5.267], [0.896, 1.125, 11.194], [7.474, 9.884, 9.917], [4.377, 3.445, 6.835], [8.325, 4.834, 6.616], [2.793, 5.748, 6.982], [3.972, 4.904, 6.203], [1.731, 2.239, 8.906], [9.006, 8.667, 5.595], [5.752, 0.496, 12.243], [3.258, 7.479, 13.437], [6.05, 4.673, 8.844], [8.012, 9.34, 11.379], [5.438, 9.182, 6.672], [8.047, 7.608, 6.392], [8.058, 1.578, 7.038], [1.264, 3.743, 11.114], [3.524, 7.644, 10.734], [2.16, 9.079, 7.805], [0.265, 2.458, 6.844], [9.608, 6.411, 8.627], [4.755, 3.789, 8.396], [7.206, 4.009, 9.818], [7.029, 6.066, 13.463], [0.521, 10.048, 11.352], [3.973, 8.956, 5.996], [8.571, 4.274, 12.07], [6.451, 1.424, 6.916], [4.638, 0.4, 13.381], [1.568, 6.327, 11.851], [10.213, 9.863, 7.475], [8.711, 4.146, 10.431], [9.332, 5.7, 10.109], [1.187, 9.284, 5.397], [5.533, 6.049, 9.541], [2.262, 4.843, 11.709], [9.506, 5.06, 7.728], [8.115, 7.728, 11.47], [6.383, 5.261, 14.696], [5.422, 9.258, 8.315], [1.712, 4.614, 7.454], [3.032, 2.526, 6.722], [6.487, 8.022, 6.265], [5.645, 2.652, 6.204], [3.944, 6.365, 9.798], [9.346, 2.083, 6.178], [3.34, 6.514, 8.295], [2.411, 8.58, 6.269], [6.914, 4.845, 7.463], [6.962, 9.897, 12.484], [8.411, 7.38, 8.001], [0.516, 9.467, 9.875], [9.704, 2.92, 9.966], [0.779, 2.464, 10.27], [0.404, 7.352, 8.398], [8.251, 6.157, 5.679], [1.647, 2.975, 7.476], [6.047, 0.08, 6.112], [2.489, 7.691, 12.036], [5.942, 1.275, 8.449], [3.446, 4.047, 14.563], [10.173, 9.781, 5.854], [5.994, 10.395, 9.365], [8.738, 3.546, 5.694], [5.156, 0.182, 10.73], [0.667, 8.96, 8.418], [3.914, 2.542, 14.825], [1.592, 9.071, 12.116], [7.114, 1.371, 14.69], [8.434, 3.506, 17.788], [2.029, 4.502, 22.2], [9.026, 4.495, 22.206], [0.277, 0.36, 21.908], [0.282, 7.085, 23.302], [7.317, 7.861, 19.597], [9.044, 1.832, 19.929], [7.28, 5.61, 21.921], [9.216, 0.434, 18.496], [7.28, 0.361, 21.915], [5.532, 5.941, 23.733], [0.262, 3.082, 21.717], [3.778, 1.832, 23.301], [1.993, 7.128, 18.991], [2.027, 0.692, 23.718], [9.298, 7.098, 16.491], [5.526, 3.13, 23.686], [3.54, 4.708, 18.304], [2.037, 8.385, 23.664], [3.796, 8.334, 21.713], [0.274, 1.833, 23.3], [9.769, 6.769, 13.668], [3.787, 7.087, 23.301], [5.627, 4.39, 20.047], [9.033, 8.382, 23.678], [9.291, 6.993, 19.478], [2.033, 5.945, 23.724], [2.021, 3.132, 23.667], [5.533, 9.747, 22.197], [2.024, 0.206, 17.878], [9.029, 0.687, 23.726], [3.782, 0.361, 21.907], [5.537, 8.383, 23.676], [7.268, 2.967, 19.554], [5.259, 0.425, 18.59], [5.532, 4.496, 22.209], [8.947, 4.369, 20.091], [3.914, 3.208, 19.629], [1.99, 3.797, 20.146], [5.406, 5.541, 17.882], [5.524, 0.687, 23.724], [0.55, 1.563, 18.432], [7.348, 6.175, 18.324], [7.276, 1.833, 23.308], [3.748, 9.5, 18.112], [9.028, 9.746, 22.199], [6.555, 1.946, 12.176], [9.035, 5.94, 23.73], [3.786, 3.082, 21.72], [0.267, 9.521, 18.024], [3.784, 5.609, 21.916], [7.133, 2.307, 16.507], [7.224, 1.18, 18.331], [5.513, 1.859, 19.966], [6.452, 6.243, 16.011], [9.02, 3.13, 23.684], [7.274, 3.08, 21.723], [2.031, 9.751, 22.193], [9.004, 9.494, 20.017], [0.279, 5.608, 21.915], [3.685, 8.198, 19.59], [2.016, 9.523, 20.094], [0.134, 3.208, 19.549], [5.902, 3.555, 17.633], [8.904, 0.931, 16.469], [5.574, 9.469, 20.035], [2.072, 5.693, 17.302], [5.306, 7.019, 19.354], [0.276, 8.332, 21.716], [7.285, 7.087, 23.308], [0.33, 8.253, 19.591], [7.286, 8.331, 21.718], [7.728, 9.023, 15.188], [10.433, 7.74, 15.134], [7.232, 3.86, 14.891], [1.602, 7.333, 15.891], [2.419, 4.596, 15.686], [3.405, 1.497, 18.677], [4.102, 9.203, 15.4], [9.483, 9.9, 11.835], [8.836, 0.11, 14.806], [7.774, 2.527, 13.398], [4.126, 0.73, 15.178], [4.797, 4.998, 14.561], [2.486, 0.591, 16.055], [9.039, 5.367, 18.366], [3.963, 6.682, 16.826], [7.359, 8.903, 17.909], [2.796, 4.267, 13.099], [9.244, 1.555, 13.537], [5.382, 0.976, 16.582], [3.408, 7.667, 15.272], [7.635, 7.785, 16.415], [10.259, 9.531, 14.806], [8.563, 6.283, 12.505]]}, "structure_after_r2SCAN": {"cell_angstrom": [10.5, 10.5, 29.0], "elements": "O O O O O O Si Si Si O O O Si O Si Si Si Si O O O O O Si O O O Si O O Si O O O Si O O O Si O O Si O O O O O Si Si O Si O O O O O Si O O Si O Si O Si Si Si O O Si O O O O Hf Hf O Hf Hf O O Hf O O O Hf O O O O O O O Hf O Hf O O O O O Hf Hf O O O Hf Hf Hf O Hf O Hf O O O Hf O Hf O O O O O Hf O O O O O Hf O O Hf O Hf O O O Hf O O Hf Hf O O Ga O O O O O O Ti Ti Ti O O Ga O O O O O Ti Ti O Ti", "tags": "11001100000011010001100001110101101101101100000100001011100001010101011112222112122221212122212121222122211211112112121221211112221211111111221211111111111111111111111", "positions_angstrom": [[0.311, 5.302, 17.909], [3.502, 5.153, 10.632], [2.245, 6.961, 6.054], [9.739, 0.756, 5.267], [0.921, 1.227, 11.189], [7.492, 10.012, 9.852], [4.377, 3.445, 6.835], [8.325, 4.834, 6.616], [2.793, 5.748, 6.982], [3.972, 4.904, 6.203], [1.731, 2.239, 8.906], [9.006, 8.667, 5.595], [5.757, 0.656, 12.125], [3.319, 7.65, 13.294], [6.05, 4.673, 8.844], [8.023, 9.498, 11.313], [5.438, 9.182, 6.672], [8.047, 7.608, 6.392], [8.058, 1.578, 7.038], [1.266, 3.889, 10.987], [3.568, 7.764, 10.632], [2.16, 9.079, 7.805], [0.265, 2.458, 6.844], [9.608, 6.411, 8.627], [4.755, 3.789, 8.396], [7.21, 4.028, 9.813], [7.003, 6.348, 13.225], [0.525, 10.158, 11.314], [3.973, 8.956, 5.996], [8.55, 4.391, 12.038], [6.451, 1.424, 6.916], [4.624, 0.703, 13.242], [1.565, 6.491, 11.711], [10.213, 9.863, 7.475], [8.707, 4.184, 10.415], [9.324, 5.743, 10.116], [1.187, 9.284, 5.397], [5.571, 6.084, 9.501], [2.237, 4.993, 11.627], [9.506, 5.06, 7.728], [8.168, 7.887, 11.303], [6.351, 5.593, 14.486], [5.422, 9.258, 8.315], [1.712, 4.614, 7.454], [3.032, 2.526, 6.722], [6.487, 8.022, 6.265], [5.645, 2.652, 6.204], [3.995, 6.437, 9.771], [9.346, 2.083, 6.178], [3.34, 6.514, 8.295], [2.411, 8.58, 6.269], [6.914, 4.845, 7.463], [6.951, 10.045, 12.405], [8.411, 7.38, 8.001], [0.505, 9.528, 9.854], [9.699, 2.966, 9.959], [0.787, 2.542, 10.25], [0.404, 7.352, 8.398], [8.251, 6.157, 5.679], [1.647, 2.975, 7.476], [6.047, 0.08, 6.112], [2.52, 7.83, 11.915], [5.942, 1.275, 8.449], [3.436, 4.366, 14.468], [10.173, 9.781, 5.854], [5.979, 10.412, 9.34], [8.738, 3.546, 5.694], [5.117, 0.21, 10.675], [0.667, 8.96, 8.418], [3.98, 2.891, 14.723], [1.609, 9.193, 12.064], [7.082, 1.678, 14.522], [8.403, 3.969, 17.574], [1.989, 5.01, 21.969], [8.986, 5.004, 21.975], [0.237, 0.868, 21.677], [0.242, 7.593, 23.07], [7.283, 8.33, 19.383], [9.018, 2.319, 19.726], [7.24, 6.119, 21.69], [9.202, 0.921, 18.295], [7.24, 0.87, 21.684], [5.492, 6.45, 23.501], [0.222, 3.59, 21.486], [3.738, 2.34, 23.07], [1.958, 7.611, 18.77], [1.987, 1.2, 23.487], [9.244, 7.473, 16.322], [5.486, 3.638, 23.454], [3.522, 5.198, 18.147], [1.997, 8.893, 23.433], [3.756, 8.842, 21.482], [0.234, 2.342, 23.069], [9.755, 7.012, 13.526], [3.747, 7.595, 23.069], [5.597, 4.879, 19.804], [8.993, 8.89, 23.447], [9.262, 7.474, 19.244], [1.993, 6.453, 23.493], [1.981, 3.64, 23.436], [5.493, 10.255, 21.965], [1.995, 0.676, 17.68], [8.989, 1.195, 23.495], [3.742, 0.87, 21.675], [5.497, 8.892, 23.445], [7.239, 3.44, 19.338], [5.228, 0.898, 18.403], [5.492, 5.004, 21.978], [8.912, 4.864, 19.86], [3.873, 3.667, 19.416], [1.945, 4.278, 19.911], [5.39, 5.967, 17.7], [5.484, 1.195, 23.493], [0.526, 2.045, 18.22], [7.312, 6.637, 18.125], [7.236, 2.341, 23.077], [3.72, 9.972, 17.904], [8.988, 10.254, 21.968], [6.569, 2.09, 11.967], [8.995, 6.448, 23.499], [3.746, 3.591, 21.489], [0.237, 9.994, 17.801], [3.744, 6.117, 21.685], [7.094, 2.702, 16.3], [7.204, 1.634, 18.148], [5.482, 2.342, 19.766], [6.447, 6.59, 15.784], [8.98, 3.638, 23.453], [7.234, 3.588, 21.492], [1.991, 10.259, 21.962], [8.975, 9.98, 19.795], [0.239, 6.116, 21.684], [3.655, 8.671, 19.369], [1.978, 10.018, 19.858], [0.093, 3.686, 19.324], [5.867, 3.978, 17.416], [8.892, 1.354, 16.27], [5.536, 9.944, 19.824], [2.04, 6.117, 17.138], [5.274, 7.503, 19.13], [0.236, 8.841, 21.484], [7.245, 7.595, 23.076], [0.292, 8.734, 19.365], [7.246, 8.839, 21.487], [7.706, 9.392, 15.003], [10.384, 8.061, 14.958], [7.173, 4.181, 14.685], [1.568, 7.68, 15.69], [2.438, 4.929, 15.602], [3.379, 1.982, 18.439], [4.079, 9.571, 15.219], [9.481, 10.056, 11.788], [8.831, 0.461, 14.64], [7.725, 2.783, 13.193], [4.118, 1.07, 15.024], [4.767, 5.331, 14.352], [2.446, 0.986, 15.842], [9.003, 5.842, 18.122], [3.956, 7.105, 16.634], [7.324, 9.336, 17.69], [2.664, 4.446, 13.056], [9.206, 1.815, 13.332], [5.383, 1.344, 16.403], [3.385, 8.03, 15.099], [7.577, 8.171, 16.231], [10.237, 9.847, 14.63], [8.594, 6.465, 12.348]]}, "run_times": ["melt and quench of 2 cells with the learned potential PET-MAD, 64 runs (167 atoms): 2,525 to 5,817 s each on 4 vCPUs (AMD EPYC, Intel Xeon).", "r²SCAN relaxation, 128 runs (167 atoms): 104 to 1,191 s each on 16 vCPUs (AMD EPYC, Intel Xeon).", "HSE06 single point, 4 runs (167 atoms): 773 to 1,158 s each on 16 vCPUs (Intel Xeon)."]}